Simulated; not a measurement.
{"material": "amorphous SiO₂/largely crystalline HfO₂ with an oxide layer of 50% Li and 50% Ti", "family": "dipole layers between amorphous silica and largely crystalline hafnia", "design": {"dopant": "Li", "codopant": "Ti", "share": 50}, "added_cations_1e14_per_cm2": {"Li": 3.63, "Ti": 3.63}, "method": "Learned potentials made this structure. NEP89 quenched the two films, and PET-MAD relaxed them, and then, with every mass set to 25 u, melted the middle of the stack at 5000 K, held it at 3200 K for 4.5 ps, cooled it to 1400 K in 9 ps and then to 100 K, and relaxed it. r²SCAN at 500 eV (PAW, Γ point, dipole correction) then relaxed it for up to 12 steps, towards 0.12 eV/Å. Atoms tagged 0 stayed where the potentials put them, and those tagged 2 moved as one body. The undoped stacks' and crystalline oxides' values were calculated beforehand in the DFT code, with the same PAW files. A threshold shift is the vacuum step of a blank, which is the same stack with a layer of HfO₂, less this stack's.", "check_against_measurements": "This method missed its check: for six elements, differences between mean shifts were 0.32 V off, where 0.25 was allowed and predicting no change gives 0.44. That supports a large change's direction, and not its size. The other quantities are unchecked. No measured shift was compared for Li. Measured with Ti alone, in other stacks: about +0.25 V for 1 nm of its oxide (Maeng et al., Applied Physics Letters 96, 082905, 2010).", "limits": "There is no silicon channel, gate metal or fixed charge, and the layer was put at the interface by hand. The potentials have no explicit long-range electrostatics. PET-MAD's energies favour large dipoles more than r²SCAN's do, so it probably exaggerates differences between layers. The slab's free faces can set its gap. The melt's height is fixed by an assumed volume for each oxide, which the added thickness mostly repeats.", "note": "This is one small glass. Its step scatters from glass to glass by 0.6 to 1.2 V, depending on the layer, so only the mean of many is a prediction. A state's shares are as the DFT code divides it among the atoms, and another division would give other shares.", "zero_of_the_shifts": "The blank only adds HfO₂ to HfO₂, which should shift nothing, yet its vacuum step lies 0.26 ± 0.05 V from that of the stack with no layer, for an unknown cause. So the zero of these shifts is unsure by about that much, and those from the blank were mostly more negative than the measured ones.", "threshold_shift_of_all_cells_V": {"mean": -0.652, "standard_error": 0.075, "cells": 128, "mean_from_the_stack_with_no_layer": -0.387}, "r2SCAN": {"vacuum_step_hafnia_less_silica_eV": 0.163, "slab_gap_eV": 1.979, "highest_filled_state_shares": {"Si": 0.0, "O": 0.95, "Hf": 0.05, "Li": 0.0, "Ti": 0.0}, "lowest_empty_state_shares": {"Si": 0.01, "O": 0.19, "Hf": 0.01, "Li": 0.0, "Ti": 0.79}, "threshold_shift_V": -2.305, "largest_force_left_eV_per_angstrom": 0.111, "dopants": {"Li": {"effective_coordination_number": 3.35, "oxygen_bond_angstrom": 1.926, "share_of_its_oxygens_on_Si": 0.23, "share_of_its_oxygens_on_Hf": 0.69}, "Ti": {"effective_coordination_number": 4.19, "oxygen_bond_angstrom": 1.852, "share_of_its_oxygens_on_Si": 0.4, "share_of_its_oxygens_on_Hf": 0.4}}, "Si_O_Si_bridges": 43, "oxygens_on_one_Si": 10, "O_O_bonds": 0}, "structure_from_the_learned_potentials": {"cell_angstrom": [10.5, 10.5, 28.0], "elements": "Si Si O O O Si O Si Si O O Si O O Si O O O O O O Si O O Si Si Si Si O O O Si O O O O Si O Si O O O O O Si O O O Si O O Si O Si O O Si O O O Si O Si O O O O O Si O Si O Hf O Hf O O O O O O O O O Hf Hf Hf Hf O O O O O O O Hf Hf Hf O O O O O Hf Hf O O O O Hf O Hf O O O Hf O Hf Hf O Hf O O Hf O O O O Hf Hf Hf O Hf O O O O O Hf O Hf O O O O Li Li O O O O Ti O Ti O O O Ti Ti O Li Li", "tags": "110100111011100001001011010000100110001000000011011111000101111100111011111111111121212121222112112221222221222212122122121212212121112121111222111111111111111111", "positions_angstrom": [[9.224, 5.88, 11.07], [5.686, 7.509, 9.406], [6.332, 1.3, 5.107], [5.78, 3.811, 10.24], [5.314, 8.679, 8.315], [4.929, 1.329, 5.961], [5.795, 0.561, 11.902], [7.413, 3.785, 10.341], [2.248, 9.324, 13.066], [9.841, 3.925, 6.834], [7.854, 5.016, 11.317], [9.236, 4.51, 14.637], [1.415, 3.304, 11.544], [1.359, 10.039, 5.354], [8.41, 9.022, 7.301], [3.289, 8.158, 5.534], [5.456, 6.79, 6.33], [10.195, 4.828, 10.402], [3.045, 9.826, 7.547], [9.927, 9.384, 6.872], [4.401, 6.624, 9.929], [8.284, 3.799, 7.296], [8.814, 9.001, 11.689], [9.597, 8.272, 14.304], [10.483, 0.13, 5.999], [8.377, 1.545, 15.086], [7.74, 1.018, 5.882], [6.879, 6.454, 7.025], [4.402, 2.863, 6.041], [0.426, 1.409, 6.869], [1.748, 2.085, 13.964], [3.821, 6.833, 6.313], [3.861, 0.31, 5.271], [5.684, 3.026, 12.793], [8.711, 3.13, 15.417], [8.003, 7.577, 6.696], [0.567, 2.962, 7.26], [3.082, 6.84, 7.792], [9.879, 8.254, 12.738], [7.867, 2.301, 6.868], [8.279, 9.181, 8.893], [9.19, 0.723, 5.128], [6.716, 6.516, 8.644], [3.444, 5.372, 5.687], [4.472, 10.071, 8.32], [1.948, 3.514, 6.686], [3.816, 4.934, 18.05], [4.232, 10.422, 9.864], [2.856, 9.693, 5.917], [10.358, 5.044, 15.677], [7.66, 2.367, 11.156], [3.375, 5.763, 8.957], [6.556, 8.159, 10.611], [6.758, 1.788, 12.392], [8.104, 3.951, 8.888], [0.556, 2.949, 8.879], [3.469, 4.04, 6.636], [7.627, 1.434, 13.657], [7.447, 10.14, 6.663], [7.519, 0.888, 16.265], [4.782, 3.504, 11.468], [8.177, 5.687, 14.574], [1.0, 3.984, 10.107], [9.997, 3.926, 13.326], [3.98, 4.497, 8.142], [5.157, 0.792, 7.495], [2.114, 5.135, 9.733], [4.687, 6.021, 14.256], [4.288, 0.59, 11.305], [7.414, 4.981, 6.6], [8.165, 8.412, 10.316], [8.936, 7.033, 9.988], [7.568, 7.032, 18.668], [6.11, 5.47, 19.183], [7.623, 1.423, 18.728], [0.923, 10.49, 16.948], [9.276, 0.31, 18.631], [5.975, 0.332, 18.281], [9.857, 6.659, 12.327], [2.636, 3.948, 15.367], [1.878, 5.578, 13.378], [9.624, 2.768, 19.202], [2.377, 9.573, 22.884], [5.656, 2.619, 19.253], [2.375, 2.889, 21.359], [9.605, 3.96, 17.511], [5.875, 8.137, 21.364], [4.33, 2.856, 15.134], [4.126, 6.734, 20.878], [5.711, 8.682, 15.28], [9.377, 9.569, 22.889], [7.625, 9.256, 21.072], [2.375, 1.512, 22.831], [9.261, 7.862, 19.328], [0.662, 2.448, 16.913], [4.128, 0.223, 22.456], [2.179, 8.938, 17.582], [5.78, 4.087, 17.822], [2.376, 6.763, 22.834], [0.626, 9.256, 21.068], [0.628, 6.735, 20.877], [3.831, 10.194, 17.149], [0.625, 4.006, 21.066], [5.876, 2.889, 21.359], [7.627, 0.222, 22.457], [2.373, 4.321, 22.885], [7.624, 6.736, 20.878], [4.9, 1.01, 14.826], [4.124, 1.485, 20.875], [7.626, 5.472, 22.457], [0.628, 1.484, 20.873], [9.376, 2.888, 21.358], [5.82, 3.889, 15.726], [5.877, 4.317, 22.888], [5.834, 8.071, 19.198], [4.125, 5.473, 22.459], [7.627, 1.484, 20.874], [5.65, 10.381, 16.239], [0.626, 5.472, 22.456], [9.376, 6.759, 22.831], [0.587, 1.217, 18.726], [4.126, 4.007, 21.07], [2.556, 7.794, 19.197], [9.376, 8.138, 21.363], [2.248, 10.494, 19.068], [4.129, 9.259, 21.067], [9.376, 1.508, 22.827], [0.786, 4.881, 18.182], [2.377, 8.139, 21.361], [4.012, 1.113, 18.752], [0.627, 0.223, 22.455], [8.683, 5.71, 17.569], [4.357, 6.751, 18.785], [7.634, 3.187, 17.769], [5.875, 9.567, 22.893], [4.085, 2.445, 17.102], [9.376, 4.319, 22.886], [2.375, 2.572, 19.084], [2.252, 3.858, 17.419], [9.801, 0.811, 14.827], [9.424, 7.132, 15.987], [5.877, 1.507, 22.826], [7.626, 4.007, 21.069], [5.873, 6.758, 22.834], [3.218, 8.038, 12.968], [6.448, 5.111, 14.487], [1.969, 1.615, 12.086], [1.947, 9.947, 14.526], [0.82, 8.966, 12.369], [8.102, 8.167, 16.974], [3.867, 2.176, 11.171], [3.458, 6.218, 12.955], [3.041, 10.492, 12.167], [1.298, 3.814, 13.437], [5.913, 6.361, 16.954], [3.942, 4.763, 11.896], [0.496, 7.849, 17.02], [0.989, 0.853, 15.342], [4.929, 7.162, 15.742], [3.542, 7.522, 16.86], [9.472, 9.1, 17.963], [0.414, 6.67, 18.97]]}, "structure_after_r2SCAN": {"cell_angstrom": [10.5, 10.5, 28.0], "elements": "Si Si O O O Si O Si Si O O Si O O Si O O O O O O Si O O Si Si Si Si O O O Si O O O O Si O Si O O O O O Si O O O Si O O Si O Si O O Si O O O Si O Si O O O O O Si O Si O Hf O Hf O O O O O O O O O Hf Hf Hf Hf O O O O O O O Hf Hf Hf O O O O O Hf Hf O O O O Hf O Hf O O O Hf O Hf Hf O Hf O O Hf O O O O Hf Hf Hf O Hf O O O O O Hf O Hf O O O O Li Li O O O O Ti O Ti O O O Ti Ti O Li Li", "tags": "110100111011100001001011010000100110001000000011011111000101111100111011111111111121212121222112112221222221222212122122121212212121112121111222111111111111111111", "positions_angstrom": [[9.232, 5.873, 11.045], [5.687, 7.512, 9.407], [6.332, 1.3, 5.107], [5.787, 3.855, 10.166], [5.314, 8.679, 8.315], [4.929, 1.329, 5.961], [5.755, 0.549, 11.817], [7.406, 3.797, 10.328], [2.273, 9.344, 13.0], [9.841, 3.925, 6.834], [7.859, 5.014, 11.314], [9.234, 4.482, 14.421], [1.465, 3.34, 11.53], [1.359, 10.039, 5.354], [8.41, 9.022, 7.301], [3.289, 8.158, 5.534], [5.456, 6.79, 6.33], [10.184, 4.823, 10.36], [3.045, 9.826, 7.547], [9.927, 9.384, 6.872], [4.391, 6.641, 9.926], [8.284, 3.799, 7.296], [8.845, 9.033, 11.62], [9.591, 8.339, 14.196], [10.483, 0.13, 5.999], [8.406, 1.537, 14.928], [7.74, 1.018, 5.882], [6.879, 6.454, 7.025], [4.402, 2.863, 6.041], [0.426, 1.409, 6.869], [1.866, 2.103, 13.905], [3.821, 6.833, 6.313], [3.861, 0.31, 5.271], [5.635, 3.015, 12.688], [8.698, 3.131, 15.248], [8.003, 7.577, 6.696], [0.567, 2.962, 7.26], [3.082, 6.84, 7.792], [9.913, 8.286, 12.648], [7.867, 2.301, 6.868], [8.279, 9.181, 8.893], [9.19, 0.723, 5.128], [6.716, 6.516, 8.644], [3.444, 5.372, 5.687], [4.472, 10.071, 8.32], [1.948, 3.514, 6.686], [3.825, 4.915, 17.825], [4.169, 10.366, 9.85], [2.856, 9.693, 5.917], [10.427, 4.993, 15.4], [7.631, 2.36, 11.091], [3.366, 5.764, 8.958], [6.556, 8.152, 10.612], [6.709, 1.774, 12.306], [8.104, 3.951, 8.888], [0.556, 2.949, 8.879], [3.469, 4.04, 6.636], [7.61, 1.4, 13.537], [7.447, 10.14, 6.663], [7.581, 0.86, 16.12], [4.755, 3.506, 11.35], [8.177, 5.656, 14.382], [1.006, 3.984, 10.119], [10.019, 3.874, 13.148], [3.98, 4.497, 8.142], [5.157, 0.792, 7.495], [2.077, 5.166, 9.686], [4.714, 6.003, 14.018], [4.241, 0.612, 11.249], [7.414, 4.981, 6.6], [8.161, 8.399, 10.3], [8.913, 7.015, 9.957], [7.582, 7.022, 18.444], [6.123, 5.465, 18.934], [7.628, 1.407, 18.496], [0.856, 10.441, 16.785], [9.276, 0.293, 18.454], [5.975, 0.318, 18.076], [9.891, 6.686, 12.263], [2.616, 4.052, 15.157], [1.892, 5.659, 13.22], [9.627, 2.749, 18.953], [2.375, 9.548, 22.643], [5.622, 2.611, 18.99], [2.373, 2.864, 21.117], [9.595, 3.942, 17.288], [5.873, 8.113, 21.123], [4.263, 2.788, 14.921], [4.123, 6.709, 20.637], [5.761, 8.661, 15.054], [9.375, 9.544, 22.648], [7.623, 9.231, 20.83], [2.373, 1.488, 22.59], [9.28, 7.834, 19.082], [0.697, 2.413, 16.667], [4.125, 0.198, 22.215], [2.199, 8.922, 17.333], [5.796, 4.086, 17.587], [2.374, 6.738, 22.593], [0.624, 9.231, 20.827], [0.626, 6.71, 20.636], [3.863, 10.165, 16.919], [0.623, 3.981, 20.825], [5.874, 2.864, 21.118], [7.625, 0.197, 22.216], [2.371, 4.296, 22.644], [7.622, 6.711, 20.637], [4.964, 0.983, 14.646], [4.122, 1.46, 20.634], [7.624, 5.448, 22.216], [0.626, 1.459, 20.632], [9.374, 2.863, 21.117], [5.752, 3.822, 15.503], [5.875, 4.292, 22.646], [5.833, 8.051, 18.936], [4.123, 5.448, 22.218], [7.625, 1.459, 20.633], [5.691, 10.334, 16.046], [0.624, 5.447, 22.215], [9.374, 6.734, 22.59], [0.588, 1.184, 18.534], [4.124, 3.982, 20.829], [2.556, 7.782, 18.943], [9.374, 8.113, 21.121], [2.266, 10.477, 18.83], [4.127, 9.234, 20.826], [9.374, 1.483, 22.586], [0.768, 4.859, 17.966], [2.375, 8.114, 21.12], [4.012, 1.09, 18.525], [0.625, 0.198, 22.213], [8.691, 5.688, 17.319], [4.354, 6.74, 18.55], [7.634, 3.188, 17.565], [5.873, 9.542, 22.652], [3.955, 2.387, 16.844], [9.374, 4.294, 22.644], [2.362, 2.566, 18.874], [2.254, 3.86, 17.239], [9.844, 0.864, 14.616], [9.433, 7.12, 15.8], [5.875, 1.482, 22.585], [7.624, 3.982, 20.827], [5.871, 6.733, 22.592], [3.282, 8.095, 12.853], [6.435, 5.06, 14.297], [1.826, 1.631, 12.052], [1.987, 9.917, 14.477], [0.858, 8.975, 12.285], [8.11, 8.165, 16.759], [3.871, 2.184, 11.0], [3.472, 6.26, 12.755], [2.989, 10.569, 12.124], [1.334, 3.906, 13.526], [5.932, 6.31, 16.682], [3.899, 4.755, 11.741], [0.521, 7.802, 16.797], [1.008, 0.889, 15.242], [4.951, 7.15, 15.5], [3.566, 7.506, 16.624], [9.484, 9.102, 17.739], [0.45, 6.688, 18.739]]}, "run_times": ["melt and quench of 2 cells with the learned potential PET-MAD, 64 runs (162 atoms): 2,114 to 5,623 s each on 4 vCPUs (AMD EPYC, Intel Xeon).", "r²SCAN relaxation, 128 runs (162 atoms): 72 to 1,006 s each on 16 vCPUs (AMD EPYC, Intel Xeon).", "HSE06 single point, 4 runs (162 atoms): 407 to 1,090 s each on 16 vCPUs (AMD EPYC, Intel Xeon)."]}